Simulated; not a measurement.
{"material": "amorphous SiO₂/largely crystalline HfO₂ with an oxide layer of 75% Be and 25% Ga", "family": "dipole layers between amorphous silica and largely crystalline hafnia", "design": {"dopant": "Ga", "codopant": "Be", "share": 75}, "added_cations_1e14_per_cm2": {"Be": 5.44, "Ga": 1.81}, "method": "Learned potentials made this structure. NEP89 quenched the two films, and PET-MAD relaxed them, and then, with every mass set to 25 u, melted the middle of the stack at 5000 K, held it at 3200 K for 4.5 ps, cooled it to 1400 K in 9 ps and then to 100 K, and relaxed it. r²SCAN at 500 eV (PAW, Γ point, dipole correction) then relaxed it for up to 12 steps, towards 0.12 eV/Å. Atoms tagged 0 stayed where the potentials put them, and those tagged 2 moved as one body. The undoped stacks' and crystalline oxides' values were calculated beforehand in the DFT code, with the same PAW files. A threshold shift is the vacuum step of a blank, which is the same stack with a layer of HfO₂, less this stack's.", "check_against_measurements": "This method missed its check: for six elements, differences between mean shifts were 0.32 V off, where 0.25 was allowed and predicting no change gives 0.44. That supports a large change's direction, and not its size. The other quantities are unchecked. No measured shift was compared for Be. No measured shift was compared for Ga.", "limits": "There is no silicon channel, gate metal or fixed charge, and the layer was put at the interface by hand. The potentials have no explicit long-range electrostatics. PET-MAD's energies favour large dipoles more than r²SCAN's do, so it probably exaggerates differences between layers. The slab's free faces can set its gap. The melt's height is fixed by an assumed volume for each oxide, which the added thickness mostly repeats.", "note": "This is one small glass. Its step scatters from glass to glass by 0.6 to 1.2 V, depending on the layer, so only the mean of many is a prediction. A state's shares are as the DFT code divides it among the atoms, and another division would give other shares.", "zero_of_the_shifts": "The blank only adds HfO₂ to HfO₂, which should shift nothing, yet its vacuum step lies 0.26 ± 0.05 V from that of the stack with no layer, for an unknown cause. So the zero of these shifts is unsure by about that much, and those from the blank were mostly more negative than the measured ones.", "threshold_shift_of_all_cells_V": {"mean": 0.144, "standard_error": 0.078, "cells": 127, "mean_from_the_stack_with_no_layer": 0.412}, "r2SCAN": {"vacuum_step_hafnia_less_silica_eV": -1.591, "slab_gap_eV": 3.787, "highest_filled_state_shares": {"O": 0.94, "Si": 0.0, "Hf": 0.04, "Be": 0.0, "Ga": 0.01}, "lowest_empty_state_shares": {"O": 0.39, "Si": 0.0, "Hf": 0.61, "Be": 0.0, "Ga": 0.0}, "threshold_shift_V": 0.047, "largest_force_left_eV_per_angstrom": 0.077, "dopants": {"Be": {"effective_coordination_number": 3.37, "oxygen_bond_angstrom": 1.597, "share_of_its_oxygens_on_Si": 0.47, "share_of_its_oxygens_on_Hf": 0.73}, "Ga": {"effective_coordination_number": 4.66, "oxygen_bond_angstrom": 1.929, "share_of_its_oxygens_on_Si": 0.22, "share_of_its_oxygens_on_Hf": 0.89}}, "Si_O_Si_bridges": 42, "oxygens_on_one_Si": 12, "O_O_bonds": 0}, "structure_from_the_learned_potentials": {"cell_angstrom": [10.5, 10.5, 28.0], "elements": "O Si Si Si O O O Si O O O O O O O Si O O Si Si O O Si O O Si O O Si O Si O Si O Si O O O Si O O O O O Si Si O O O Si O O O O Si O O Si O O O O O Si O Si O Si Si Si O O O O O Hf O Hf O O Hf Hf Hf Hf Hf O O O Hf O O O O Hf O Hf O O O O O O O O O O O O O Hf O Hf Hf O Hf Hf O O O O Hf Hf O O O Hf O O Hf O Hf Hf Hf O O O Hf O O O O Hf O O Be O O O O O Ga Be Ga Be O O Be O O Be Be", "tags": "11101010011010101100010010001110100001111110111101101010100001010011101011112111111121212122222122121222122212212221111121112221112222112212212111111111111111111", "positions_angstrom": [[9.678, 8.895, 13.81], [5.712, 9.628, 10.27], [2.259, 7.949, 11.795], [6.634, 8.382, 7.725], [4.108, 0.255, 15.117], [3.826, 2.789, 9.04], [6.282, 0.526, 10.824], [9.465, 2.589, 8.492], [0.504, 2.255, 8.029], [4.019, 6.216, 16.272], [1.611, 7.656, 10.323], [0.215, 10.23, 7.986], [5.671, 8.467, 11.392], [9.564, 5.928, 6.305], [4.186, 9.928, 9.8], [0.152, 10.073, 6.351], [10.407, 0.889, 12.395], [8.023, 4.645, 11.265], [8.408, 1.641, 6.056], [4.251, 2.934, 7.5], [5.741, 6.997, 7.727], [2.73, 9.511, 11.867], [5.97, 5.375, 7.648], [7.142, 5.053, 6.584], [5.749, 5.803, 11.567], [5.689, 0.572, 6.318], [8.088, 7.968, 7.181], [10.138, 7.206, 8.616], [9.581, 2.032, 11.646], [9.624, 5.361, 13.442], [6.546, 4.601, 10.688], [8.391, 1.663, 7.691], [4.133, 2.896, 10.674], [6.766, 9.087, 9.167], [2.854, 0.858, 6.363], [1.548, 0.157, 5.691], [4.211, 0.313, 5.648], [1.582, 0.62, 10.147], [0.025, 7.318, 10.181], [1.964, 3.566, 14.204], [5.714, 3.242, 10.93], [7.928, 9.898, 12.371], [3.445, 4.037, 11.658], [4.683, 4.481, 7.201], [8.879, 8.61, 12.416], [6.247, 7.269, 12.277], [5.573, 7.353, 13.757], [9.427, 2.043, 10.011], [3.076, 2.492, 6.438], [5.201, 1.412, 14.679], [10.249, 5.877, 10.856], [6.43, 4.784, 9.083], [9.688, 8.442, 11.016], [9.149, 4.119, 8.096], [3.96, 9.201, 15.573], [2.651, 0.53, 7.974], [3.501, 6.938, 12.106], [9.586, 7.378, 7.082], [9.504, 0.503, 5.657], [8.792, 3.213, 5.657], [6.974, 1.133, 5.467], [3.681, 1.496, 11.341], [6.045, 9.573, 6.812], [3.026, 0.127, 10.75], [5.433, 1.809, 7.354], [8.686, 4.574, 6.602], [8.032, 2.005, 12.175], [7.056, 0.734, 12.23], [9.511, 4.908, 11.9], [1.196, 0.878, 8.608], [5.998, 0.786, 13.42], [10.424, 8.464, 6.185], [8.674, 2.746, 18.204], [6.199, 1.756, 15.893], [1.098, 10.448, 18.949], [8.564, 6.719, 17.013], [10.019, 1.258, 20.718], [3.077, 3.261, 18.397], [1.314, 6.253, 15.322], [8.537, 5.361, 18.714], [2.944, 9.809, 18.586], [10.168, 4.125, 18.275], [10.231, 9.092, 18.341], [6.257, 8.823, 18.262], [6.519, 5.037, 22.106], [1.717, 5.008, 18.215], [4.771, 8.989, 22.471], [4.961, 2.418, 18.872], [4.771, 7.621, 21.0], [10.26, 3.47, 11.943], [3.015, 3.786, 20.52], [6.519, 6.504, 20.712], [10.023, 3.786, 20.523], [10.019, 5.035, 22.109], [3.017, 1.257, 20.715], [8.09, 1.489, 16.719], [4.766, 3.74, 22.471], [1.272, 8.985, 22.472], [8.359, 8.272, 18.662], [10.018, 6.505, 20.716], [3.384, 3.476, 16.423], [1.271, 3.739, 22.483], [1.268, 0.928, 22.533], [8.269, 0.932, 22.532], [4.478, 7.83, 18.893], [8.266, 6.183, 22.53], [6.526, 3.784, 20.523], [4.77, 0.93, 22.525], [4.387, 5.035, 18.623], [4.77, 2.371, 20.999], [6.527, 9.034, 20.517], [0.984, 8.208, 14.809], [1.269, 7.62, 20.998], [1.268, 6.182, 22.53], [8.27, 7.622, 20.998], [0.342, 4.699, 14.858], [9.646, 5.027, 16.48], [1.072, 10.2, 15.122], [2.779, 1.226, 17.632], [10.159, 7.975, 16.648], [10.019, 10.282, 22.103], [3.072, 6.522, 17.972], [1.475, 7.859, 18.83], [7.595, 7.212, 15.453], [3.021, 6.506, 20.716], [6.522, 10.286, 22.102], [10.021, 9.035, 20.516], [4.853, 10.31, 18.726], [6.455, 4.921, 18.541], [7.025, 0.273, 17.945], [1.268, 2.373, 21.007], [8.271, 2.375, 21.005], [3.018, 10.282, 22.102], [8.274, 3.74, 22.482], [9.758, 0.326, 17.349], [3.245, 8.237, 14.464], [3.018, 5.034, 22.107], [6.523, 1.256, 20.712], [8.953, 1.346, 14.98], [4.771, 6.182, 22.533], [8.273, 8.989, 22.473], [4.794, 4.558, 15.569], [3.018, 9.034, 20.515], [4.079, 5.264, 13.733], [3.331, 3.731, 13.385], [2.931, 8.854, 16.819], [4.509, 2.826, 14.175], [6.45, 4.393, 16.664], [7.85, 7.317, 12.409], [5.481, 8.745, 16.1], [0.885, 1.288, 17.519], [2.142, 2.976, 15.618], [10.168, 0.32, 14.128], [5.674, 1.052, 18.448], [1.164, 7.655, 12.91], [1.102, 2.644, 18.935], [6.265, 7.753, 15.134], [6.572, 6.794, 17.885], [0.753, 2.909, 16.375], [3.949, 6.996, 13.724], [4.068, 5.454, 12.114]]}, "structure_after_r2SCAN": {"cell_angstrom": [10.5, 10.5, 28.0], "elements": "O Si Si Si O O O Si O O O O O O O Si O O Si Si O O Si O O Si O O Si O Si O Si O Si O O O Si O O O O O Si Si O O O Si O O O O Si O O Si O O O O O Si O Si O Si Si Si O O O O O Hf O Hf O O Hf Hf Hf Hf Hf O O O Hf O O O O Hf O Hf O O O O O O O O O O O O O Hf O Hf Hf O Hf Hf O O O O Hf Hf O O O Hf O O Hf O Hf Hf Hf O O O Hf O O O O Hf O O Be O O O O O Ga Be Ga Be O O Be O O Be Be", "tags": "11101010011010101100010010001110100001111110111101101010100001010011101011112111111121212122222122121222122212212221111121112221112222112212212111111111111111111", "positions_angstrom": [[9.582, 8.925, 13.781], [5.669, 9.648, 10.226], [2.158, 7.983, 11.824], [6.634, 8.382, 7.725], [3.85, 0.23, 14.875], [3.826, 2.789, 9.04], [6.243, 0.558, 10.741], [9.465, 2.589, 8.492], [0.504, 2.255, 8.029], [3.896, 6.148, 16.026], [1.519, 7.735, 10.343], [0.215, 10.23, 7.986], [5.593, 8.507, 11.364], [9.564, 5.928, 6.305], [4.131, 9.928, 9.785], [0.152, 10.073, 6.351], [10.319, 0.944, 12.432], [7.938, 4.706, 11.315], [8.408, 1.641, 6.056], [4.251, 2.934, 7.5], [5.741, 6.997, 7.727], [2.669, 9.534, 11.888], [5.97, 5.375, 7.648], [7.142, 5.053, 6.584], [5.647, 5.847, 11.477], [5.689, 0.572, 6.318], [8.088, 7.968, 7.181], [10.138, 7.206, 8.616], [9.503, 2.073, 11.646], [9.567, 5.448, 13.448], [6.487, 4.62, 10.687], [8.391, 1.663, 7.691], [4.092, 2.896, 10.655], [6.766, 9.087, 9.167], [2.854, 0.858, 6.363], [1.548, 0.157, 5.691], [4.211, 0.313, 5.648], [1.551, 0.628, 10.15], [-0.043, 7.349, 10.184], [1.8, 3.682, 13.999], [5.659, 3.267, 10.96], [7.855, 9.938, 12.338], [3.326, 4.069, 11.514], [4.683, 4.481, 7.201], [8.777, 8.632, 12.385], [6.146, 7.288, 12.222], [5.421, 7.331, 13.67], [9.409, 2.065, 10.013], [3.076, 2.492, 6.438], [4.952, 1.392, 14.49], [10.185, 5.907, 10.86], [6.43, 4.784, 9.083], [9.579, 8.465, 10.985], [9.149, 4.119, 8.096], [3.745, 9.198, 15.382], [2.651, 0.53, 7.974], [3.374, 6.927, 12.028], [9.586, 7.378, 7.082], [9.504, 0.503, 5.657], [8.792, 3.213, 5.657], [6.974, 1.133, 5.467], [3.649, 1.498, 11.333], [6.045, 9.573, 6.812], [2.99, 0.128, 10.755], [5.433, 1.809, 7.354], [8.686, 4.574, 6.602], [7.94, 2.044, 12.13], [6.972, 0.767, 12.169], [9.438, 4.961, 11.912], [1.196, 0.878, 8.608], [5.865, 0.769, 13.318], [10.424, 8.464, 6.185], [8.298, 2.677, 18.127], [5.835, 1.791, 15.77], [0.809, 10.372, 18.653], [8.292, 6.646, 16.89], [9.706, 1.143, 20.49], [2.738, 3.112, 18.153], [1.242, 6.338, 15.461], [8.23, 5.289, 18.576], [2.627, 9.675, 18.377], [9.859, 4.006, 18.154], [9.898, 9.068, 18.149], [5.94, 8.733, 18.073], [6.206, 4.922, 21.878], [1.406, 4.874, 17.967], [4.457, 8.874, 22.243], [4.643, 2.309, 18.662], [4.457, 7.506, 20.772], [10.154, 3.516, 11.96], [2.701, 3.671, 20.292], [6.205, 6.39, 20.484], [9.709, 3.671, 20.295], [9.705, 4.92, 21.881], [2.703, 1.142, 20.487], [7.735, 1.46, 16.608], [4.453, 3.625, 22.243], [0.958, 8.87, 22.244], [8.051, 8.191, 18.474], [9.704, 6.39, 20.488], [3.142, 3.4, 16.205], [0.958, 3.624, 22.255], [0.955, 0.813, 22.305], [7.955, 0.817, 22.304], [4.117, 7.729, 18.626], [7.952, 6.068, 22.302], [6.212, 3.669, 20.295], [4.456, 0.815, 22.297], [4.076, 4.919, 18.337], [4.456, 2.256, 20.771], [6.213, 8.919, 20.289], [0.868, 8.251, 14.853], [0.955, 7.505, 20.77], [0.954, 6.067, 22.302], [7.956, 7.507, 20.77], [0.263, 4.769, 14.857], [9.431, 4.972, 16.365], [0.748, 10.342, 15.28], [2.519, 1.117, 17.386], [9.896, 7.936, 16.483], [9.706, 10.167, 21.875], [2.746, 6.389, 17.632], [1.19, 7.773, 18.594], [7.391, 7.297, 15.359], [2.707, 6.391, 20.488], [6.208, 10.171, 21.874], [9.708, 8.92, 20.288], [4.525, 10.2, 18.559], [6.152, 4.85, 18.372], [6.667, 0.188, 17.731], [0.955, 2.258, 20.779], [7.958, 2.26, 20.777], [2.705, 10.167, 21.874], [7.961, 3.625, 22.254], [9.366, 0.296, 17.205], [3.098, 8.211, 14.28], [2.704, 4.92, 21.879], [6.209, 1.142, 20.484], [8.572, 1.314, 14.856], [4.457, 6.067, 22.305], [7.959, 8.874, 22.245], [4.631, 4.44, 15.42], [2.705, 8.919, 20.287], [3.99, 5.227, 13.59], [3.171, 3.775, 13.205], [2.601, 8.819, 16.527], [4.273, 2.782, 13.948], [6.31, 4.35, 16.49], [7.744, 7.348, 12.389], [5.22, 8.746, 15.963], [0.654, 1.059, 16.978], [1.958, 2.92, 15.325], [9.879, 0.342, 14.109], [5.31, 0.948, 18.226], [1.048, 7.675, 12.937], [0.781, 2.512, 18.687], [6.034, 7.743, 15.044], [6.273, 6.72, 17.71], [0.556, 2.794, 16.027], [3.824, 6.921, 13.644], [3.964, 5.471, 11.984]]}, "run_times": ["melt and quench of 2 cells with the learned potential PET-MAD, 64 runs (161 atoms): 1,880 to 5,848 s each on 4 vCPUs (AMD EPYC, Intel Xeon).", "r²SCAN relaxation, 127 runs (161 atoms): 128 to 845 s each on 16 vCPUs (AMD EPYC, Intel Xeon).", "HSE06 single point, 4 runs (161 atoms): 317 to 617 s each on 16 vCPUs (AMD EPYC)."]}